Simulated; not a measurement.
{"formula": "Rb2HfO3", "space_group": "Cmcm", "property": "Bader charges", "method": {"name": "r²SCAN, with Bader's analysis of the density", "program": "our DFT code", "known_error": "In our tests on over 100 crystals, our DFT code's and VASP's mean charges of an element differed by 0.01 e in the median, and by about 0.3 e at most, in perchlorates, where our DFT code's match a calculation with all the electrons."}, "notes": ["A Bader charge is not an oxidation state: in a salt it's usually smaller, and in an alloy it also counts how the atoms share the space.", "Our own script averages the atoms' charges, and gives any maximum of the density on a bond between two like atoms of a non-metal or metalloid to those atoms.", "The values leave out spin–orbit coupling.", "The remaining notes are on the crystal's structure and ground state.", "The gap in r²SCAN is typically 20 to 30% too narrow, by our tests."], "values": {"mean_charges_e": {"Rb": 0.84, "Hf": 2.52, "O": -1.4}, "mean_basin_volumes_Å3": {"Rb": 25.4, "Hf": 11.5, "O": 17.8}}, "structure": {"cell": {"a": 10.738, "b": 7.4, "c": 5.834}, "sites": [["Rb", "8g", 0.1623, 0.1419, 0.25], ["Hf", "4c", 0, 0.5859, 0.25], ["O", "4c", 0, 0.8429, 0.25], ["O", "8e", 0.3759, 0, 0]], "relaxed_in": "r²SCAN", "starting_structure": "a calculated one, made by putting other elements into a structure from the Materials Project or the Crystallography Open Database and relaxing it with the learned potential PET-OMat"}, "ground_state": {"method": "r²SCAN", "program": "our DFT code", "energy_above_hull_meV_per_atom": 0, "magnetic_order": "none"}, "run_times": {"this_property": ["Our DFT code, r²SCAN single point with Bader charges (12 atoms, 160 k-points): 16 s on 4 vCPUs (Intel Xeon)."]}}